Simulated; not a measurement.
{"formula": "Ba2Zn3In2", "space_group": "C2/m", "property": "orbital make-up of the electronic states", "method": {"name": "r²SCAN, with Löwdin's projections of the states", "program": "our DFT code", "known_error": "In our tests on 61 crystals, our DFT code and VASP agreed within 0.05 eV on a centre and 1 point on a share nine times in ten, but another choice of orbitals often changes a share by 10 to 60% of itself, and typically moves a centre by 0.1 eV, or by 0.3 for an early metal's d and 0.7 for a metal's p."}, "notes": ["Our DFT code projects the states on free atoms' orbitals, made orthogonal by Löwdin's method, and our own script averages over energy, so counts and shares are approximate.", "A shell's centre is the mean energy of the middle 80% of its filled states, over all its element's atoms, and its marks are the means around their 10% and 90% points. Its count includes its share of the bonds, so a formally empty shell has one too.", "In our tests against measurement (in arXiv:1505.05245 and arXiv:2007.11150), r²SCAN put the d states of Zn and Cd 1.6 to 3.2 eV too high.", "Energies are from the Fermi level, and states are counted down to −17 eV. A shell may have gaps between its marks, so its centre is a mean and needn't be a level. Weight in a distant band can pull a mark far out, and the centre too.", "Densities of states are of both spins, and are converged to about 5%, except beside narrow peaks and in dips. Those at the Fermi level are averaged over about 0.1 eV, so beside a steep edge they take in its tail.", "The rest of the states lies in shells that aren't named, such as most elements' outer s, or in no orbital, as between the atoms. Most metals' empty p shells aren't projected on, so their neighbours' counts and shares take in part of that weight.", "The empty d shell of Ba is projected on for the shares, and not for the counts.", "The d shell of Ba is wide enough to take in part of the neighbours' states, so its weight at the Fermi level can be too high.", "These states are calculated without spin–orbit coupling, which would split Ba 5p and In 5p."], "values": {"filled_shells": {"Ba 5p": {"electrons_per_atom": 6.0, "centre_eV": -14.04, "lower_mark_eV": -14.2, "upper_mark_eV": -13.9}, "Zn 3d": {"electrons_per_atom": 10.0, "centre_eV": -7.46, "lower_mark_eV": -7.9, "upper_mark_eV": -7.1}, "In 5s": {"electrons_per_atom": 1.6, "centre_eV": -5.23, "lower_mark_eV": -8.0, "upper_mark_eV": -2.1}, "In 5p": {"electrons_per_atom": 3.1, "centre_eV": -1.9, "lower_mark_eV": -6.3, "upper_mark_eV": -0.3}}, "states_at_the_fermi_level_per_eV_per_atom": 0.74, "mean_states_per_eV_per_atom_in_ranges_from_the_fermi_level": {"−1.5 to 0 eV": 0.56, "−0.3 to 0 eV": 0.68, "0 to 0.3 eV": 0.77, "0 to 1.5 eV": 0.53}, "shares_at_the_fermi_level_percent": {"Ba 5d": 42, "In 5p": 27, "In 5s": 2, "the rest": 29}, "states_at_the_fermi_level_per_eV_per_atom_of_its_element": {"Ba 5d": 1.07, "Zn 3d": 0.009, "In 5s": 0.051, "In 5p": 0.7}}, "structure": {"cell": {"a": 12.969, "b": 4.606, "c": 7.218, "beta": 105.34}, "sites": [["Ba", "4i", 0.3251, 0, 0.2764], ["Zn", "2a", 0, 0, 0], ["Zn", "4i", 0.0383, 0, 0.36], ["In", "4i", 0.4002, 0, 0.8133]], "relaxed_in": "r²SCAN", "starting_structure": "a calculated one from the Alexandria database"}, "ground_state": {"method": "r²SCAN", "program": "our DFT code", "energy_above_hull_meV_per_atom": 92, "magnetic_order": "none"}, "notes_on_the_results": {"notes": ["Within 1.5 eV of the Fermi level the density of states, per eV and atom and averaged over about 0.1 eV, is highest (0.80) at +0.10 eV. It stays above half of that from −1.43 to +1.38 eV. Within 1.5 eV of the Fermi level it is lowest (0.30) at the upper end of that range."]}, "run_times": {"this_property": ["Our DFT code, r²SCAN single point with density of states, 2 runs (7 atoms, 320 k-points, 2,250-point k-mesh for the density of states): 47 to 57 s each on 16 vCPUs (AMD EPYC).", "Of these, the runs added for the analysis of the shells (methods run: r²SCAN) used 13 vCPU-minutes.", "Of these, the runs added for the analysis of the Fermi level (methods run: r²SCAN) used 15 vCPU-minutes.", "A calculation may also rest on runs that weren't added for it."]}}